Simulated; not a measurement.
{"formula": "La3PS2", "space_group": "P-3m1", "property": "electric field gradients and quadrupole couplings", "method": {"name": "r²SCAN+rVV10", "program": "dft", "known_error": "In our tests on 74 crystals, 83 quadrupole couplings of various elements lay typically 10% from the measured ones, and within 25% four times in five, though small ones can be far off."}, "notes": ["The gradients are for atoms at rest. Vzz is the tensor's principal value of largest size. A coupling is the size of eQVzz/h, for the isotope's tabulated quadrupole moment Q (Stone, IAEA, INDC(NDS)-0833, 2021). A site's number counts its element's sites in the structure's order."], "caution": "Some of these results are doubtful; see the notes after them.", "structure": {"cell": {"a": 4.196, "c": 10.247}, "sites": [["La", "1a", 0, 0, 0], ["La", "2d", "1/3", "2/3", 0.3349], ["P", "1b", 0, 0, 0.5], ["S", "2d", "1/3", "2/3", 0.8368]], "relaxed_in": "r²SCAN+rVV10", "starting_structure": "a calculated one from the Open Quantum Materials Database"}, "values": {"sites": {"La1": {"Vzz_1e21_V_per_m2": 1.02, "asymmetry": 0.0, "Vzz_axis": "along c", "isotope": "139La", "quadrupole_coupling_size_MHz": 5.08, "highest_NQR_line_MHz": 1.09}, "La2": {"Vzz_1e21_V_per_m2": 0.37, "asymmetry": 0.0, "Vzz_axis": "along c", "isotope": "139La", "quadrupole_coupling_size_MHz": 1.86, "highest_NQR_line_MHz": 0.398}, "P": {"Vzz_1e21_V_per_m2": 0.51, "asymmetry": 0.0}, "S": {"Vzz_1e21_V_per_m2": -0.34, "asymmetry": 0.0, "isotope": "33S", "quadrupole_coupling_size_MHz": 0.572, "highest_NQR_line_MHz": 0.286}}}, "ground_state": {"method": "r²SCAN+rVV10", "program": "dft", "energy_above_hull_meV_per_atom": 13, "magnetic_order": "none"}, "notes_on_the_results": {"notes": ["At P and S, a coarser mesh of k-points may change the gradient by up to a quarter, or by 0.04 × 10²¹ V/m² where it is small.", "The remaining notes are on the crystal's structure and ground state.", "The crystal lies 13 meV per atom above another structure of this formula, one from Alexandria in space group Immm."]}, "run_times": {"this_property": ["r²SCAN+rVV10 single point with electric field gradients, 2 runs (6 atoms): 7 s (1,125 k-points) and 11 s (3,087 k-points) on 16 vCPUs (AMD EPYC)."]}}